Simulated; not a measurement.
{"formula": "Ir2ZrGe", "space_group": "Cmcm", "property": "electric field gradients and quadrupole couplings", "method": {"name": "r²SCAN", "program": "dft", "known_error": "These runs use's own PAW data, which differ from the ground state's."}, "notes": ["The gradients are for atoms at rest. Vzz is the tensor's principal value of largest size. A coupling is the size of eQVzz/h, for the isotope's tabulated quadrupole moment Q (Stone, IAEA, INDC(NDS)-0833, 2021).", "Spin–orbit coupling is left out, which can move the gradients at and beside Ir. In our tests it moved some heavy elements' by next to nothing, and Bi's in Bi₂Se₃ by over half."], "caution": "Some of these results are doubtful; see the notes after them.", "structure": {"cell": {"a": 3.682, "b": 9.993, "c": 7.052}, "sites": [["Ir", "8f", 0, 0.1321, 0.0484], ["Zr", "4c", 0, 0.4514, 0.25], ["Ge", "4c", 0, 0.7334, 0.25]], "relaxed_in": "r²SCAN", "starting_structure": "a calculated one from the Alexandria database"}, "values": {"sites": {"Ir": {"Vzz_1e21_V_per_m2": 17.6, "asymmetry": 0.69, "Vzz_axis": "along a", "isotope": "191Ir", "quadrupole_coupling_size_MHz": 347, "highest_NQR_line_MHz": 186}, "Zr": {"Vzz_1e21_V_per_m2": 3.73, "asymmetry": 0.43, "isotope": "91Zr", "quadrupole_coupling_size_MHz": 15.9, "highest_NQR_line_MHz": 4.6}, "Ge": {"Vzz_1e21_V_per_m2": 3.22, "asymmetry": 0.53, "isotope": "73Ge", "quadrupole_coupling_size_MHz": 15.3, "highest_NQR_line_MHz": 2.49}}}, "ground_state": {"method": "r²SCAN", "program": "dft", "energy_above_hull_meV_per_atom": 97, "magnetic_order": "none"}, "notes_on_the_results": {"notes": ["By Löwdin's projections in the DFT code, Ir's d orbitals hold 8.05 electrons, and dxy + dx²−y² − (dxz + dyz)/2 − dz² is −0.10, with z along the axis of Vzz. These counts move charge from anions to cations, so they compare only between sites with like neighbours, and to about 0.03 electron. A positive imbalance makes Vzz more positive, but uneven p orbitals, which aren't counted, often outweigh it.", "The gradient at Ir is less sure than the known error says.", "At Zr and Ge, a coarser mesh of k-points may change the gradient by up to a quarter, or by 0.04 × 10²¹ V/m² where it is small."]}, "run_times": {"this_property": ["r²SCAN single point with electric field gradients (8 atoms, 3,240 k-points): 2.6 min on 4 vCPUs (Intel Xeon).", "r²SCAN single point with electric field gradients on a coarser k-mesh as a check (8 atoms, 1,470 k-points): 1.9 min on 4 vCPUs (Intel Xeon).", "r²SCAN single point (8 atoms, 750 k-points): 50 s on 4 vCPUs (Intel Xeon).", "Together these used 21 vCPU-minutes."]}}